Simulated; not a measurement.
{"formula": "Sr3Ge2Si2", "space_group": "Immm", "property": "orbital make-up of the electronic states", "method": {"name": "r²SCAN, with Löwdin's projections of the states", "program": "our DFT code", "known_error": "In our tests on 61 crystals, our DFT code and VASP agreed within 0.05 eV on a centre and 1 point on a share nine times in ten, but another choice of orbitals often changes a share by 10 to 60% of itself, and typically moves a centre by 0.1 eV, or by 0.3 for an early metal's d and 0.7 for a metal's p."}, "notes": ["Our DFT code projects the states on free atoms' orbitals, made orthogonal by Löwdin's method, and our own script averages over energy, so counts and shares are approximate.", "A shell's centre is the mean energy of the middle 80% of its filled states, over all its element's atoms, and its marks are the means around their 10% and 90% points. Its count includes its share of the bonds, so a formally empty shell has one too.", "Energies are from the Fermi level, and states are counted down to −17 eV. A shell may have gaps between its marks, so its centre is a mean and needn't be a level. Weight in a distant band can pull a mark far out, and the centre too.", "Densities of states are of both spins, and are converged to about 5%, except beside narrow peaks and in dips. Those at the Fermi level are averaged over about 0.1 eV, so beside a steep edge they take in its tail.", "The rest of the states lies in shells that aren't named, such as most elements' outer s, or in no orbital, as between the atoms. Most metals' empty p shells aren't projected on, so their neighbours' counts and shares take in part of that weight.", "The empty d shell of Sr is projected on for the shares, and not for the counts.", "The d shell of Sr is wide enough to take in part of the neighbours' states, so its weight at the Fermi level can be too high."], "structure": {"cell": {"a": 4.098, "b": 4.798, "c": 18.644}, "sites": [["Sr", "2a", 0, 0, 0], ["Sr", "4j", 0.5, 0, 0.1818], ["Ge", "4j", 0.5, 0, 0.3595], ["Si", "4i", 0, 0, 0.4353]], "relaxed_in": "r²SCAN", "starting_structure": "a calculated one from the Open Quantum Materials Database"}, "values": {"filled_shells": {"Ge 4s": {"electrons_per_atom": 1.5, "centre_eV": -8.84, "lower_mark_eV": -10.8, "upper_mark_eV": -4.3}, "Ge 4p": {"electrons_per_atom": 3.5, "centre_eV": -2.81, "lower_mark_eV": -6.0, "upper_mark_eV": -1.1}, "Si 3p": {"electrons_per_atom": 3.2, "centre_eV": -3.49, "lower_mark_eV": -8.4, "upper_mark_eV": -0.9}}, "states_at_the_fermi_level_per_eV_per_atom": 0.5, "mean_states_per_eV_per_atom_in_ranges_from_the_fermi_level": {"−1.5 to 0 eV": 0.3, "−0.3 to 0 eV": 0.48, "0 to 0.3 eV": 0.54, "0 to 1.5 eV": 0.51}, "shares_at_the_fermi_level_percent": {"Sr 4d": 48, "Si 3p": 23, "Ge 4p": 13, "Ge 4s": 3, "the rest": 14}, "states_at_the_fermi_level_per_eV_per_atom_of_its_element": {"Sr 4d": 0.56, "Ge 4s": 0.048, "Ge 4p": 0.24, "Si 3p": 0.4}}, "ground_state": {"method": "r²SCAN", "program": "our DFT code", "energy_above_hull_meV_per_atom": 37, "magnetic_order": "none"}, "notes_on_the_results": {"notes": ["Within 1.5 eV of the Fermi level the density of states, per eV and atom and averaged over about 0.1 eV, is highest (0.75) at +0.55 eV. It stays above half of that from −0.28 to +0.78 eV. Within 1.5 eV of the Fermi level it is lowest (0.22) at −0.80 eV."]}, "run_times": {"this_property": ["Our DFT code, r²SCAN single point with density of states, 2 runs (7 atoms, 9×9×9 k-mesh, 16×16×16 k-mesh for the density of states): 36 to 37 s each on 16 vCPUs (AMD EPYC).", "Of these, the runs added for the analysis of the shells (methods run: r²SCAN) used 9.6 vCPU-minutes.", "Of these, the runs added for the analysis of the Fermi level (methods run: r²SCAN) used 9.9 vCPU-minutes.", "A calculation may also rest on runs that weren't added for it."]}}